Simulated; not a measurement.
{"material": "amorphous Ta₀.₉Be₀.₁O₂.₀₁N₀.₂₂ on monolayer WSe₂", "family": "amorphous insulators on monolayer channels", "design": {"channel": "WSe2", "host": "Ta", "guest": "Be", "share": 0.1, "nitrogen": 0.1}, "what": "one periodic stack of amorphous Ta₀.₉Be₀.₁O₂.₀₁N₀.₂₂ and monolayer WSe₂, with two interfaces", "formula": "Be4Ta35W12H8N9O82Se24", "method": "A stack is periodic, with one perfect trigonal prismatic sheet of 12 formula units between the two faces of a film of the insulator. The film was melted and quenched alone by the learned potential PET-MAD, with every mass set to 25 u, and four hydrogens on each face, which extra anions balance (two H₂O in an oxide). Restraints kept it within 21 Å, the anions apart, and each hydrogen on an anion near its face. That potential, with D3's dispersion, laid the sheet on the film and set the stack's height. Then r²SCAN+rVV10 relaxed its atoms for up to about eight steps at Γ, and r²SCAN at one other k-point lined up the sheet and the film's middle by the potentials at their atoms. The insulator's edges are medians over 6 cells of the glass alone, which PET-MAD quenched and r²SCAN relaxed. They are from PBE0 with 1/ε∞ of exact exchange, in one snapshot of PET-MAD's zero-point and 300 K vibrations. The sheet is cut from the 2H crystal, as r²SCAN+rVV10 relaxes that. Its edges are the free sheet's in HSE06, each moved as spin–orbit coupling moves r²SCAN's. The code is our DFT code, but for the crystal, the spin–orbit shifts and the glass's ε∞, which are VASP's.", "check_against_measurements": {"summary": "This method failed its check, against 20 barriers for holes by photoemission on MoS₂ and WS₂ of one or more layers. A change of insulator was 1.31 eV off (root mean square), where 0.5 was allowed and predicting no change gives 1.28. The values were 1.0 eV off, and the worst, one each of TiO₂ and ZnO, 2.5 eV. Three changes of channel on silica were 0.95 eV off, against 0.57. Six conduction edges by internal photoemission were from 0.4 eV too low to 1.4 eV too high. These figures are from before hydrogen was tethered to the anions in the melt. The channel's gap, which the barrier for electrons subtracts, is unchecked, as are the density, the permittivity and the bonds.", "properties": {}}, "caveats": ["The barriers rest on the dipoles of the film's faces, which the potential and the assumed amount of hydrogen set, and the standard errors leave that out. The potential feels no long-range field, and nothing keeps a film unpolarised. So a stack's barriers are for the film's middle, between faces whose own can differ by 2 eV. An insulator that is grown on a sheet may meet it quite differently, and its screening of the sheet's gap isn't included.", "A stack has a gap if r²SCAN gives it over 0.3 eV at its one k-point. The others are averaged in, and the mean is unsound if they are the majority.", "By our own rule, a cell is partly crystallised if its cations' strongest Bragg peak is over half a perfect crystal's. Glassy ones have 0.15 to 0.4 of it, and some lie between.", "The hybrid's gaps of these glasses can miss those of real films by about 2 eV either way. Silica's is 9.9 eV against a measured 8.9 (Afanas'ev and Stesmans, 2000).", "The quick quench leaves defects in some films, such as molecules of water, or silicon with under four anions."], "this_stack": {"electron_barrier_ev": -0.076, "hole_barrier_ev": 2.985, "r2scan_gap_at_one_k_point_ev": 1.393}, "mean_of_all_stacks": {"electron_barrier_ev": 0.131, "hole_barrier_ev": 2.779, "percent_with_a_gap": 100.0}, "partly_crystallised": false, "strongest_bragg_peak_of_the_cations": 0.189, "closest_pair_across_without_hydrogen": {"atoms": "Se–O", "angstrom": 3.08}, "hydrogens_on_no_anion": 0, "oxygens_with_two_or_more_hydrogens": 1, "quench_ps": 14.7, "structure_from_learned_potential": {"lattice_angstrom": [[11.424, 0.0, 0.0], [-5.712, 9.894, 0.0], [0.0, 0.0, 28.071]], "sites_fractional": [["W", 0.1589, 0.6531, 0.0593], ["Se", 0.8253, 0.3196, 0.0006], ["Se", 0.8259, 0.3202, 0.1188], ["W", 0.326, 0.9864, 0.0593], ["Se", 0.9918, 0.6527, 0.0002], ["Se", 0.9922, 0.6531, 0.1184], ["W", 0.1587, 0.1533, 0.0596], ["Se", 0.825, 0.8194, 0.0005], ["Se", 0.8265, 0.8206, 0.1193], ["W", 0.3256, 0.487, 0.06], ["Se", 0.9919, 0.153, 0.0003], ["Se", 0.9924, 0.1531, 0.119], ["W", 0.4934, 0.82, 0.0597], ["Se", 0.1591, 0.4861, 0.0003], ["Se", 0.1586, 0.4874, 0.119], ["W", 0.4918, 0.3198, 0.0604], ["Se", 0.1591, 0.9866, 0.0002], ["Se", 0.1595, 0.9861, 0.1179], ["W", 0.6589, 0.6539, 0.0603], ["Se", 0.3262, 0.3203, 0.0007], ["Se", 0.3245, 0.3197, 0.1192], ["W", 0.8254, 0.9863, 0.0598], ["Se", 0.4927, 0.6531, 0.0006], ["Se", 0.4921, 0.6537, 0.1195], ["W", 0.6587, 0.1526, 0.0599], ["Se", 0.3267, 0.8201, 0.0001], ["Se", 0.327, 0.82, 0.118], ["W", 0.8256, 0.487, 0.0597], ["Se", 0.4924, 0.1538, 0.0011], ["Se", 0.4918, 0.1523, 0.1191], ["W", 0.992, 0.8194, 0.0594], ["Se", 0.6576, 0.4862, 0.0014], ["Se", 0.6595, 0.487, 0.1194], ["W", 0.9926, 0.3199, 0.0597], ["Se", 0.6593, 0.9868, 0.0005], ["Se", 0.6592, 0.9865, 0.1193], ["O", 0.1806, 0.323, 0.6133], ["Ta", 0.0237, 0.2442, 0.7552], ["O", 0.0971, 0.169, 0.7988], ["O", 0.5402, 0.2232, 0.4289], ["Be", 0.0486, 0.051, 0.3136], ["O", 0.7931, 0.2699, 0.7217], ["Ta", 0.9046, 0.3597, 0.5021], ["O", 0.0976, 0.9956, 0.2234], ["N", 0.1529, 0.7649, 0.2207], ["O", 0.8763, 0.4577, 0.8063], ["O", 0.2811, 0.2919, 0.401], ["O", 0.4465, 0.1323, 0.5441], ["O", 0.8765, 0.1905, 0.8004], ["O", 0.2323, 0.6405, 0.6763], ["Ta", 0.4117, 0.9286, 0.3458], ["Ta", 0.3413, 0.3177, 0.3368], ["Be", 0.875, 0.4917, 0.4086], ["O", 0.721, 0.0787, 0.8876], ["Ta", 0.7215, 0.0425, 0.827], ["N", 0.4915, 0.0921, 0.6331], ["O", 0.792, 0.5486, 0.4375], ["O", 0.0164, 0.7045, 0.8454], ["O", 0.1405, 0.1722, 0.5211], ["O", 0.6844, 0.3134, 0.6501], ["O", 0.3112, 0.1972, 0.6394], ["Ta", 0.0854, 0.018, 0.4689], ["Ta", 0.681, 0.7506, 0.7846], ["O", 0.3642, 0.8866, 0.2842], ["O", 0.753, 0.8338, 0.7278], ["O", 0.1605, 0.864, 0.6848], ["Ta", 0.4186, 0.289, 0.4425], ["O", 0.2902, 0.7919, 0.7875], ["Ta", 0.0982, 0.6814, 0.6725], ["N", 0.4458, 0.7878, 0.3659], ["O", 0.8817, 0.9238, 0.6381], ["O", 0.2441, 0.8154, 0.5291], ["O", 0.7727, 0.4101, 0.36], ["O", 0.568, 0.1027, 0.3497], ["O", 0.437, 0.7074, 0.473], ["Ta", 0.4739, 0.6839, 0.3118], ["Ta", 0.5972, 0.2814, 0.3649], ["O", 0.2789, 0.1174, 0.4597], ["O", 0.64, 0.4246, 0.822], ["O", 0.4727, 0.4142, 0.4908], ["O", 0.7956, 0.5021, 0.9063], ["Ta", 0.0588, 0.7866, 0.3682], ["Ta", 0.4858, 0.591, 0.5067], ["O", 0.0431, 0.6642, 0.7453], ["Ta", 0.0491, 0.728, 0.5437], ["O", 0.0504, 0.8762, 0.5091], ["Ta", 0.7681, 0.7782, 0.5946], ["O", 0.0809, 0.9331, 0.315], ["O", 0.4603, 0.7498, 0.7219], ["O", 0.804, 0.1515, 0.4936], ["O", 0.0808, 0.393, 0.4956], ["O", 0.931, 0.1151, 0.7095], ["O", 0.9677, 0.555, 0.5193], ["Ta", 0.3079, 0.037, 0.6623], ["O", 0.6246, 0.2506, 0.9016], ["O", 0.7433, 0.2887, 0.5518], ["O", 0.9472, 0.0509, 0.4545], ["O", 0.197, 0.3151, 0.7163], ["N", 0.8528, 0.7373, 0.2544], ["O", 0.3916, 0.4865, 0.3093], ["O", 0.0488, 0.9095, 0.7751], ["N", 0.492, 0.4123, 0.6938], ["O", 0.6209, 0.8142, 0.642], ["O", 0.3879, 0.809, 0.6098], ["O", 0.89, 0.9852, 0.313], ["Ta", 0.8192, 0.5565, 0.8432], ["Ta", 0.766, 0.0863, 0.5614], ["O", 0.2428, 0.9572, 0.6016], ["O", 0.077, 0.6885, 0.606], ["O", 0.9264, 0.5197, 0.6738], ["Ta", 0.7725, 0.803, 0.3066], ["O", 0.0547, 0.912, 0.4137], ["Ta", 0.7762, 0.9709, 0.6769], ["Ta", 0.6589, 0.4711, 0.664], ["Ta", 0.5386, 0.3885, 0.7642], ["O", 0.2862, 0.6406, 0.2783], ["Ta", 0.5637, 0.7785, 0.4189], ["O", 0.7343, 0.4853, 0.7298], ["Be", 0.8187, 0.0569, 0.4569], ["N", 0.6247, 0.6607, 0.4518], ["N", 0.6197, 0.7073, 0.3585], ["O", 0.7542, 0.0909, 0.6324], ["O", 0.0495, 0.4206, 0.7486], ["Ta", 0.5857, 0.2526, 0.5848], ["Ta", 0.214, 0.0976, 0.7833], ["O", 0.8173, 0.9336, 0.8228], ["O", 0.099, 0.7303, 0.3055], ["O", 0.5653, 0.0449, 0.8024], ["O", 0.5801, 0.4102, 0.5967], ["Ta", 0.1396, 0.3169, 0.547], ["O", 0.6001, 0.676, 0.5573], ["Ta", 0.4611, 0.8895, 0.7613], ["O", 0.7824, 0.6947, 0.8232], ["O", 0.5471, 0.2311, 0.7358], ["N", 0.6162, 0.7763, 0.2699], ["Ta", 0.4276, 0.7123, 0.656], ["O", 0.3938, 0.5412, 0.6424], ["O", 0.0146, 0.6277, 0.3965], ["Ta", 0.6122, 0.1496, 0.6941], ["O", 0.3739, 0.2739, 0.7943], ["Ta", 0.3042, 0.3499, 0.6632], ["O", 0.1726, 0.1973, 0.3125], ["O", 0.5802, 0.8357, 0.8061], ["O", 0.256, 0.1004, 0.721], ["O", 0.5758, 0.9983, 0.5527], ["O", 0.9506, 0.2532, 0.5658], ["O", 0.5543, 0.5707, 0.7724], ["O", 0.4175, 0.9825, 0.7132], ["O", 0.8713, 0.3749, 0.4411], ["O", 0.882, 0.7279, 0.5677], ["Ta", 0.3864, 0.9445, 0.5683], ["Ta", 0.8984, 0.4501, 0.7388], ["Be", 0.2274, 0.7456, 0.2694], ["O", 0.4487, 0.2418, 0.3176], ["O", 0.3152, 0.4795, 0.5359], ["O", 0.6475, 0.0051, 0.7174], ["Ta", 0.0515, 0.8293, 0.2559], ["O", 0.6889, 0.9512, 0.4311], ["O", 0.7279, 0.6508, 0.6462], ["Ta", 0.1227, 0.8033, 0.7951], ["O", 0.2624, 0.9888, 0.819], ["N", 0.5337, 0.4175, 0.3848], ["O", 0.8505, 0.7196, 0.3569], ["O", 0.7929, 0.9413, 0.5554], ["O", 0.2591, 0.8986, 0.3785], ["Ta", 0.6909, 0.5955, 0.401], ["H", 0.186, 0.0744, 0.2226], ["H", 0.2093, 0.8034, 0.191], ["H", 0.7903, 0.6709, 0.2296], ["H", 0.2227, 0.5459, 0.2747], ["H", 0.5832, 0.246, 0.8712], ["H", 0.9138, 0.9707, 0.8206], ["H", 0.658, 0.1862, 0.8997], ["H", 0.7296, 0.4004, 0.9096]]}, "structure_after_r2scan": {"lattice_angstrom": [[11.424, 0.0, 0.0], [-5.712, 9.894, 0.0], [0.0, 0.0, 28.071]], "sites_fractional": [["W", 0.1438, 0.6329, 0.0583], ["Se", 0.8109, 0.2996, 0.999], ["Se", 0.8106, 0.2997, 0.1178], ["W", 0.311, 0.9662, 0.058], ["Se", 0.9776, 0.6329, 0.9987], ["Se", 0.9765, 0.6325, 0.1176], ["W", 0.1436, 0.133, 0.0582], ["Se", 0.8102, 0.7993, 0.9988], ["Se", 0.8114, 0.8002, 0.118], ["W", 0.3109, 0.4667, 0.0586], ["Se", 0.9772, 0.1332, 0.9987], ["Se", 0.9774, 0.133, 0.1179], ["W", 0.4787, 0.7997, 0.0582], ["Se", 0.1443, 0.4664, 0.9989], ["Se", 0.1439, 0.4667, 0.118], ["W", 0.4766, 0.2989, 0.0589], ["Se", 0.144, 0.9663, 0.9985], ["Se", 0.1445, 0.966, 0.1169], ["W", 0.6439, 0.6332, 0.0587], ["Se", 0.311, 0.2999, 0.9991], ["Se", 0.3097, 0.2992, 0.1181], ["W", 0.8109, 0.9667, 0.0583], ["Se", 0.4777, 0.6327, 0.9989], ["Se", 0.4776, 0.6333, 0.1182], ["W", 0.6437, 0.1326, 0.0584], ["Se", 0.3112, 0.7993, 0.9986], ["Se", 0.3124, 0.7999, 0.117], ["W", 0.8105, 0.4664, 0.0582], ["Se", 0.4765, 0.1326, 0.9992], ["Se", 0.4769, 0.1319, 0.1181], ["W", 0.9771, 0.7992, 0.0581], ["Se", 0.642, 0.4656, 0.9997], ["Se", 0.6442, 0.4663, 0.1181], ["W", 0.9776, 0.2996, 0.0584], ["Se", 0.6443, 0.9664, 0.9987], ["Se", 0.6445, 0.9665, 0.1179], ["O", 0.1843, 0.3299, 0.6145], ["Ta", 0.0287, 0.2502, 0.7556], ["O", 0.1037, 0.1771, 0.7991], ["O", 0.5451, 0.2285, 0.4297], ["Be", 0.0466, 0.0527, 0.3151], ["O", 0.799, 0.2757, 0.721], ["Ta", 0.9099, 0.3658, 0.5018], ["O", 0.1009, 0.9984, 0.2249], ["N", 0.1501, 0.764, 0.2223], ["O", 0.8823, 0.4649, 0.8059], ["O", 0.2844, 0.2954, 0.4035], ["O", 0.4513, 0.1392, 0.5442], ["O", 0.8805, 0.1964, 0.7998], ["O", 0.2385, 0.6499, 0.6759], ["Ta", 0.4156, 0.935, 0.346], ["Ta", 0.3411, 0.3195, 0.3384], ["Be", 0.8763, 0.4969, 0.4089], ["O", 0.7206, 0.0881, 0.8868], ["Ta", 0.7243, 0.0496, 0.827], ["N", 0.4979, 0.0993, 0.6327], ["O", 0.7908, 0.5498, 0.4391], ["O", 0.0221, 0.7122, 0.8449], ["O", 0.1482, 0.1795, 0.5227], ["O", 0.6923, 0.3196, 0.6492], ["O", 0.3162, 0.2029, 0.6393], ["Ta", 0.0923, 0.0255, 0.4693], ["Ta", 0.6858, 0.7577, 0.785], ["O", 0.3662, 0.891, 0.2851], ["O", 0.7602, 0.8398, 0.7282], ["O", 0.1664, 0.8717, 0.6858], ["Ta", 0.4237, 0.294, 0.4441], ["O", 0.2941, 0.7988, 0.7862], ["Ta", 0.1033, 0.6893, 0.6726], ["N", 0.4498, 0.7941, 0.3666], ["O", 0.8884, 0.9296, 0.638], ["O", 0.2495, 0.822, 0.529], ["O", 0.7751, 0.4167, 0.3603], ["O", 0.5733, 0.1084, 0.35], ["O", 0.444, 0.7141, 0.474], ["Ta", 0.4736, 0.6859, 0.3131], ["Ta", 0.6, 0.2852, 0.3652], ["O", 0.2847, 0.1204, 0.461], ["O", 0.6478, 0.4319, 0.8202], ["O", 0.4777, 0.4183, 0.4931], ["O", 0.7949, 0.5043, 0.9052], ["Ta", 0.0631, 0.7917, 0.3692], ["Ta", 0.4913, 0.5965, 0.5071], ["O", 0.0459, 0.6695, 0.745], ["Ta", 0.0537, 0.7345, 0.5434], ["O", 0.0576, 0.8873, 0.5116], ["Ta", 0.7729, 0.7844, 0.5944], ["O", 0.0769, 0.9335, 0.3176], ["O", 0.4667, 0.7541, 0.7215], ["O", 0.811, 0.1563, 0.4936], ["O", 0.0848, 0.3964, 0.4953], ["O", 0.9376, 0.1207, 0.7096], ["O", 0.974, 0.5604, 0.5198], ["Ta", 0.3149, 0.0442, 0.6624], ["O", 0.622, 0.2561, 0.9028], ["O", 0.7488, 0.2932, 0.5515], ["O", 0.9583, 0.0642, 0.4538], ["O", 0.2045, 0.3212, 0.7166], ["N", 0.854, 0.7416, 0.2561], ["O", 0.3916, 0.4885, 0.311], ["O", 0.0542, 0.9175, 0.7744], ["N", 0.4989, 0.4204, 0.693], ["O", 0.6278, 0.8195, 0.6422], ["O", 0.3957, 0.8165, 0.6094], ["O", 0.8884, 0.9898, 0.3148], ["Ta", 0.8254, 0.5636, 0.8434], ["Ta", 0.7725, 0.0932, 0.5612], ["O", 0.2485, 0.9627, 0.602], ["O", 0.0808, 0.6989, 0.6062], ["O", 0.9315, 0.5269, 0.6738], ["Ta", 0.7753, 0.8072, 0.3078], ["O", 0.059, 0.9146, 0.4161], ["Ta", 0.7835, 0.9765, 0.6771], ["Ta", 0.6667, 0.4778, 0.6634], ["Ta", 0.5438, 0.3971, 0.7638], ["O", 0.287, 0.644, 0.2806], ["Ta", 0.5669, 0.7842, 0.4191], ["O", 0.7384, 0.4885, 0.7295], ["Be", 0.8263, 0.0635, 0.4562], ["N", 0.6275, 0.6648, 0.4523], ["N", 0.6191, 0.7073, 0.3598], ["O", 0.7609, 0.0958, 0.6325], ["O", 0.0554, 0.427, 0.7482], ["Ta", 0.5917, 0.2597, 0.5847], ["Ta", 0.2212, 0.1058, 0.7837], ["O", 0.8183, 0.9384, 0.8241], ["O", 0.1036, 0.7367, 0.3071], ["O", 0.5694, 0.0517, 0.8005], ["O", 0.5878, 0.4181, 0.5966], ["Ta", 0.145, 0.3232, 0.5477], ["O", 0.6045, 0.6812, 0.5585], ["Ta", 0.466, 0.894, 0.7608], ["O", 0.7863, 0.7005, 0.823], ["O", 0.5511, 0.2362, 0.7339], ["N", 0.6175, 0.7798, 0.2721], ["Ta", 0.434, 0.7187, 0.6556], ["O", 0.3992, 0.5478, 0.6417], ["O", 0.0155, 0.6321, 0.3979], ["Ta", 0.619, 0.1556, 0.6937], ["O", 0.3817, 0.2811, 0.7951], ["Ta", 0.31, 0.3565, 0.6633], ["O", 0.1722, 0.198, 0.315], ["O", 0.5831, 0.8422, 0.8056], ["O", 0.2652, 0.1065, 0.7218], ["O", 0.5822, 0.0068, 0.5531], ["O", 0.9556, 0.2601, 0.5667], ["O", 0.5587, 0.5769, 0.7724], ["O", 0.4238, 0.9866, 0.7119], ["O", 0.8751, 0.3806, 0.4411], ["O", 0.8841, 0.732, 0.5665], ["Ta", 0.3915, 0.9516, 0.5681], ["Ta", 0.9041, 0.4561, 0.7387], ["Be", 0.229, 0.7483, 0.2702], ["O", 0.4487, 0.2436, 0.319], ["O", 0.3194, 0.4855, 0.5365], ["O", 0.6533, 0.0101, 0.7171], ["Ta", 0.0535, 0.8328, 0.2569], ["O", 0.6968, 0.9558, 0.431], ["O", 0.7368, 0.6576, 0.6461], ["Ta", 0.1268, 0.8106, 0.7945], ["O", 0.2664, 0.995, 0.8194], ["N", 0.533, 0.4188, 0.3855], ["O", 0.8514, 0.7232, 0.3591], ["O", 0.7987, 0.9475, 0.5553], ["O", 0.263, 0.9028, 0.3793], ["Ta", 0.6922, 0.5974, 0.4017], ["H", 0.1866, 0.0781, 0.2189], ["H", 0.1913, 0.7872, 0.1894], ["H", 0.7912, 0.6783, 0.2306], ["H", 0.2243, 0.5495, 0.2754], ["H", 0.5717, 0.2447, 0.8739], ["H", 0.9149, 0.9744, 0.8246], ["H", 0.6568, 0.1929, 0.9006], ["H", 0.7268, 0.4017, 0.9084]]}, "definitions": "The barrier for holes is the channel's valence edge less the insulator's, and that for electrons is the insulator's conduction edge less the channel's. By our own rule, the glass's valence edge passes over one filled level for every 20 anions, which in oxides usually puts it 0.2 to 0.7 eV under the highest, and with nitrogen can put it further. Its conduction edge passes over up to as many empty levels that are spread over fewer than ten atoms.", "run_times": ["r²SCAN and HSE06 on the channel in our DFT code, 2 runs (3 to 12 atoms): 24 to 45 s each on 16 vCPUs (AMD EPYC, Intel Xeon).", "melt, quench and vibrations of the glass with PET-MAD, 6 runs (97 atoms): 979 to 2,559 s each on 4 vCPUs (AMD EPYC, Intel Xeon).", "r²SCAN relaxation of the glass in our DFT code, 6 runs (97 atoms): 176 to 738 s each on 16 vCPUs (AMD EPYC, Intel Xeon).", "levels of the glass in our DFT code, once with HSE06 and twice with dielectric-dependent PBE0, 6 runs (97 atoms): 195 to 451 s each on 16 vCPUs (AMD EPYC).", "melt and quench of the film with PET-MAD, 16 runs (138 atoms): 1,253 to 2,501 s each on 4 vCPUs (AMD EPYC, Intel Xeon).", "relaxation of the sheet on the film with PET-MAD and D3, 16 runs (174 atoms): 424 to 708 s each on 4 vCPUs (AMD EPYC, Intel Xeon).", "r²SCAN+rVV10 relaxation of the stack in our DFT code, 16 runs (174 atoms): 92 to 639 s each on 16 vCPUs (AMD EPYC, Intel Xeon)."]}